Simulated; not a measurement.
{"fragment": "HCOO", "formula": "CHO2", "face": "Co(0001)", "about": "Part of a network of reactions for the thermal atomic layer deposition of Co on itself. The slab was cut from the crystal at rev-vdW-DF2's lattice (a = 2.478, c = 4.003 Å), and is 6.0 Å thick, with its lowest 50% of atoms held. It's a magnet in rev-vdW-DF2, with up to 1.7 μB on an atom, and the learned potentials that proposed its structures take no spin. In rev-vdW-DF2's tests of this slab with Cl, CO and an adatom, a finer k-mesh than the energies' moved an energy of adsorption by up to 0.02 eV (1.2%), a wider cell (where the site was the same) by 0.01 eV (0.7%), and more held layers by 0.02 eV (0.9%), where the percentages are of those energies' mean size. r²SCAN+rVV10 makes the clean slab a stronger magnet than rev-vdW-DF2 does (1.80 μB an atom against 1.67), and can stand apart on it: counted from CH₄ and H₂, it puts a C atom 0.67 eV higher, against at most 0.13 on the pure metals without spin.", "method": "Plane-wave PAW DFT. rev-vdW-DF2 made the structures and vibrations, from starts that learned potentials proposed, and r²SCAN+rVV10, optB88-vdW and RPBE are single points on those structures. optB88-vdW is close kin to rev-vdW-DF2, so their agreement shows little, and RPBE has no dispersion, so it binds large fragments too weakly. A star marks what is adsorbed. Each fragment is alone in its cell on a clean face, where a film that grows is crowded and rough. Energies are electronic, with no zero-point energy unless they say so. The slab is Co64, with its lowest 32 atoms held, in a cell of 0.85 nm² by 22.5 Å, with a dipole correction. Its k-mesh is 2×2 shifted for structures and 3×3 shifted for energies, which are extrapolated from a Gaussian smearing of 0.2 eV. Each energy had a search for lower electronic states. rev-vdW-DF2's also tested for a magnet, and the other methods have spin only where it found one. Free molecules and solids were relaxed in rev-vdW-DF2 too, in cells and meshes of their own, and each method has one cutoff for them and the slab. Atoms count as bonded within 1.22 times the sum of their covalent radii plus 0.1 Å, and hollows of different stacking aren't told apart. Wavenumbers are with the slab held still, so by the reduced mass the stretch of a bond to one of its atoms is too low, by up to about half where that atom is much the lighter.", "search": "The learned potential PET-MAD relaxed 112 starts, which were made by docking it at random sites. It then tried 64 changes to the lowest. Another learned potential relaxed 144 more starts. DFT relaxed 5 of the proposed structures.", "known_errors": ["Against 9 binding energies of H, O and small molecules on Ru, Rh and Ir, derived from measurements, the mean absolute error was 0.33 eV (29% of the mean size) in rev-vdW-DF2, 0.49 (43%) in r²SCAN+rVV10, 0.33 (29%) in optB88-vdW and 0.29 (25%) in RPBE. In rev-vdW-DF2, all of them were too strong. RPBE's error is mostly that of NH₃ and two alkanes, which it binds too weakly or not at all. In rev-vdW-DF2, 7 differences between them of over 0.2 eV (0.61 on average) were 25% off, and 100% had the right sign. So rev-vdW-DF2 missed our pass mark (0.2 eV and 25%, with differences under 50% off and 85% right in sign). Trends between faces are barely tested. No measured case had a halogen, a precursor or a large ligand, or was on Mo or a compound.", "A random 75 early fragments were searched again, about three times as hard and from another seed. In rev-vdW-DF2 that found a state over 0.1 eV lower (3% of a mean formation energy) in 6 of them, by at most 0.8 eV. The larger ones among them had had about 50 to 65 starts on PET-MAD, where later ones have 112."], "first_starts_that_became_something_else_on_PET-MAD": {"CO2* + H*": 1}, "formation_energy_eV": {"reaction": "2 H2O(g) + CH4(g) → HCOO* + 3.5 H2(g)", "rev-vdW-DF2": 1.01, "r²SCAN+rVV10": 1.16, "optB88-vdW": 0.85, "RPBE": 1.88, "range": "1.03 eV, 84% of their mean size (0.31 eV without RPBE)", "signs": "agree"}, "in_rev-vdW-DF2": {"bonded": "O to 1 Co (×2)", "bonds_to_the_slab_Å": {"O1–Co(s)": [1.97], "O4–Co(s)": [1.97]}, "own_bonds_Å": {"O1–C2": 1.27, "C2–H3": 1.11, "C2–O4": 1.27}, "bader_charge_e": -0.64, "bader_charges_e": {"O1": -1.14, "C2": 1.57, "H3": 0.08, "O4": -1.14}, "work_function_eV": {"clean": 5.21, "with_it": 4.89}, "d_band_centre_of_the_bonded_atoms_when_clean_eV": -1.39, "moment_of_the_cell_μB": {"clean": 106.89, "with_it": 106.86}, "largest_move_of_a_slab_atom_Å": 0.11, "wavenumbers_cm-1": "71 93 117 307 314 318 742 962 1303 1315 1483 2954", "poses_and_their_eV_above_it_on_the_structures_mesh": [["O to 1 Co (×2)", 0.0], ["O to 2 Co (×2); C to 1 Co", 0.4]], "structure_Å": "O1 0.00 0.00 2.07; C2 -0.57 0.98 2.65; H3 -0.56 0.98 3.75; O4 -1.14 1.96 2.08; Co(s) 0.09 -0.10 0.11; Co(s) -1.18 2.09 0.11"}, "run_times": ["a search for a fragment's poses with the learned potential PET-MAD (68 atoms): 554 s on 16 vCPUs (AMD EPYC).", "relaxations with a learned potential, and not DFT (68 atoms): 20 s on one shared H100.", "rev-vdW-DF2 relaxation of a slab, 6 runs (64 to 68 atoms): 82 to 323 s each on 16 vCPUs (AMD EPYC, Intel Xeon).", "rev-vdW-DF2 single point on a slab, with a search for lower electronic states, 3 runs (64 to 68 atoms): 138 to 294 s each on 16 vCPUs (AMD EPYC, Intel Xeon).", "r²SCAN+rVV10 single point on a slab, with a search for lower electronic states, 2 runs (64 to 68 atoms): 241 to 272 s each on 16 vCPUs (AMD EPYC).", "optB88-vdW single point on a slab, with a search for lower electronic states, 2 runs (64 to 68 atoms): 277 to 501 s each on 16 vCPUs (Intel Xeon).", "RPBE single point on a slab, with a search for lower electronic states, 2 runs (64 to 68 atoms): 124 to 172 s each on 16 vCPUs (AMD EPYC, Intel Xeon).", "rev-vdW-DF2 force constants of an adsorbate by finite differences in the DFT code (68 atoms): 461 s on 16 vCPUs (AMD EPYC)."]}